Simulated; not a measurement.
{"formula": "Ag3TiF9", "space_group": "Cc", "property": "band gap", "method": {"name": "HSE06, without phonons or spin–orbit coupling", "program": "dft", "known_error": "We have no test on such magnets, and in our tests on 44 magnetic insulators of 3d metals HSE06 missed the measured gap by 0.7 eV on average."}, "notes": ["Whether the gap is direct is judged in the zone of the magnetic cell, which is twice as large as the crystal's primitive cell and folds its bands.", "The remaining notes are on the crystal's structure and ground state.", "r²SCAN can choose the wrong magnetic order, or give one to a crystal that really has none."], "caution": "The crystal's structure or ground state is in some doubt; see the notes after the results.", "values": {"band_gap_eV": 1.07, "gap_type": "indirect, but nearly direct", "least_direct_gap_eV": 1.08, "sizes_of_the_largest_moments_within_atomic_spheres_μB": {"Ag": 0.58, "F": 0.19}}, "structure": {"cell": {"a": 11.322, "b": 7.512, "c": 9.501, "beta": 99.29}, "sites": [["Ag", "4a", 0, 0.0818, 0], ["Ag", "4a", 0.173, 0.3026, 0.7084], ["Ag", "4a", 0.2908, 0.1881, 0.1042], ["Ti", "4a", -0.0017, 0.3552, 0.3079], ["F", "4a", 0.1358, 0.2399, 0.9422], ["F", "4a", 0.1484, 0.602, 0.7527], ["F", "4a", 0.0329, 0.111, 0.3326], ["F", "4a", 0.1919, -0.0367, 0.129], ["F", "4a", 0.3489, 0.1839, 0.8558], ["F", "4a", 0.3782, 0.4262, 0.08], ["F", "4a", 0.4497, 0.0943, 0.2606], ["F", "4a", 0.4339, 0.202, 0.614], ["F", "4a", 0.5602, 0.102, 0.9944]], "relaxed_in": "r²SCAN", "starting_structure": "a calculated one from the Alexandria database"}, "ground_state": {"method": "r²SCAN", "program": "dft", "energy_above_hull_meV_per_atom": 33, "band_gap_eV": 0.38, "magnetic_order": "antiferromagnetic"}, "notes_on_the_results": {"notes": ["The remaining notes are on the crystal's structure and ground state.", "The crystal's relaxation moved far from the starting structure."]}, "run_times": {"this_property": ["HSE06 single point with band energies (52 atoms, 8 k-points, bands at 6 k-points, spin-polarised): 2.5 min on 32 vCPUs (AMD EPYC)."]}}